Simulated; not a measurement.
{"formula": "Ba", "space_group": "Im-3m", "property": "relaxed structure and ground state", "method": {"name": "r²SCAN+D4", "program": "dft", "in_general": "The crystal is relaxed with density functional theory in a plane-wave PAW code, using r²SCAN+D4, with spin. That is r²SCAN, a meta-GGA functional, with the D4 correction for dispersion forces. DFT starts from a learned potential's guess (PET-MAD or PET-OMat) where that lies near the starting structure, and from the starting structure too where the guess goes far. A few collinear magnetic orders are tried wherever a moment survives, and the relaxation keeps the starting symmetry unless such an order lowers it. All this is at 0 K, for perfectly ordered crystals, without zero-point energy, spin–orbit coupling or a Hubbard U. D4 adds an attraction between pairs of atoms, whose strength goes by their elements, their numbers of neighbours and their estimated charges, and a term for triples. For many elements the pairs' strength can change abruptly with the number of neighbours, which put steps of up to 40 meV per atom in the energies of their measured crystals as we scaled the cells. Such steps turned up with Be, Na, Mg, K, Ca, Cr, Mn, Fe, Co, Ni, Rb, Sr, Tc, Ru, Pd, In, Sn, Cs, Ba, Eu, Re, Os, Tl and Pb, though seldom with some of them. Smaller ones, of up to about 7 meV per atom, also turned up with some of the other elements, most often Mo and W."}, "notes": ["The dispersion term of r²SCAN+D4 can change abruptly with an atom's number of neighbours. As we scaled measured crystals' cells, this put steps of up to 10 meV per atom in the energies of some with Ba. We didn't check this crystal or its elements' references for such a step. One could make its cell and energy wrong."], "values": {"volume_Å3_per_atom": 64.22, "density_g_per_cm3": 3.55, "formation_energy_eV_per_atom": 0.0, "band_gap_eV": 0.0, "magnetic_order": "none"}, "structure": {"cell": {"a": 5.045}, "sites": [["Ba", "2a", 0, 0, 0]], "relaxed_in": "r²SCAN+D4", "starting_structure": "a measured one from the Crystallography Open Database", "before_relaxation": {"space_group": "Im-3m", "cell": {"a": 5.025}, "sites": [["Ba", "2a", 0, 0, 0]]}}, "measured": ["Measured at 300 K: a = 5.025 Å (Wyckoff, Crystal Structures, volume 1, 1963; COD 9008529). The relaxed volume is 1.2% larger."], "notes_on_the_results": {"notes": ["Relaxed Ba: space group Im-3m, 1 atom in the primitive cell, 64.22 Å³ per atom, 3.55 g/cm³", "Neighbours: Ba has 14 Ba (8 at 4.37 and 6 at 5.05 Å).", "Formation energy: 0.000 eV per atom, from bcc Ba (space group Im-3m).", "Magnetism: no moments survive from a start with parallel spins.", "Band gap (r²SCAN+D4): none, so it is a metal. The density of states at the Fermi level, averaged over about 0.1 eV, is 1.15 per eV per atom."]}, "run_times": {"this_calculation": ["r²SCAN+D4 single point (1 atom, 6×6×6 k-mesh, spin-polarised): 3 s on 4 vCPUs (AMD EPYC).", "r²SCAN+D4 relaxation, 2 runs (1 atom): 4 s (15×15×15 k-mesh, 2 steps) and 5 s (12×12×12 k-mesh, 4 steps) on 4 vCPUs (AMD EPYC).", "r²SCAN+D4 single point with band energies (1 atom, 9×9×9 k-mesh, bands at 132 k-points): 2 s on 4 vCPUs (AMD EPYC).", "Together these used 56 vCPU-seconds."]}}